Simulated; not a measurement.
{"formula": "KGaUBr6", "space_group": "P-31c", "property": "orbital make-up of the electronic states", "method": {"name": "r²SCAN+U (U = 1 eV on uranium), with Löwdin's projections of the states", "program": "dft", "known_error": "We haven't tested it with a U on an f shell, and without a U another choice of orbitals often changes a share by 10 to 60% of itself, and typically moves a centre by 0.1 eV, or by 0.3 for an early metal's d and 0.7 for a metal's p."}, "notes": ["The DFT code projects the states on free atoms' orbitals, made orthogonal by Löwdin's method, and our own script averages over energy, so counts and shares are approximate.", "A shell's centre is the mean energy of the middle 80% of its filled states, over all its element's atoms, and its marks are the means around their 10% and 90% points. Its count includes its share of the bonds, so a formally empty shell has one too.", "Energies are from the valence-band top, and states are counted down to −12 eV, or −17 for K 3p, Ga 4s, Ga 4p, U 6d and Br 4p. A shell may have gaps between its marks, so its centre is a mean and needn't be a level. Weight in a distant band can pull a mark far out, and the centre too.", "The U lowers the filled states of the shell that it acts on and raises the empty ones, so these figures depend on its size.", "In reality the 5f states of U are much changed by spin–orbit coupling and by correlation, which are left out, so their figures are only a rough guide.", "The shares of the highest filled and the lowest empty state are means over any states that are degenerate with them. Those within 0.3 eV can differ, since a flatter band nearby can outweigh that state.", "The rest of the states lies in shells that aren't named, such as most elements' outer s, or in no orbital, as between the atoms. Most metals' empty p shells aren't projected on, so their neighbours' counts and shares take in part of that weight.", "The d shell of U is wide enough to take in part of the neighbours' states, so its weight in the filled states can be too high.", "These states are calculated without spin–orbit coupling, which would split Br 4p.", "The remaining notes are on the crystal's structure and ground state.", "The ground state's moments on uranium are the spins alone, without the orbital moments that spin–orbit coupling brings. The real moments on uranium, and their order, may be quite different, or they may vanish.", "In our tests on UO₂, CeO₂ and CeF₃, the gap in r²SCAN+U was about 1 to 3 eV too narrow (against the measured gaps in Chen and Kaltsoyannis, J. Phys. Chem. C 126, 11426, 2022; Lukens et al., Chemical Science, 2023; and Itoh et al., Journal of Luminescence, 2009).", "With spin–orbit coupling a gap in r²SCAN+U is usually too narrow, so it needn't be nearer the real one than the gap without.", "r²SCAN+U can choose the wrong magnetic order, or give one to a crystal that really has none."], "caution": "The crystal's structure or ground state is in some doubt; see the notes after the results.", "values": {"filled_shells": {"K 3p": {"electrons_per_atom": 6.0, "centre_eV": -12.99, "lower_mark_eV": -13.1, "upper_mark_eV": -13.0}, "Ga 4s": {"electrons_per_atom": 2.0, "centre_eV": -2.75, "lower_mark_eV": -4.6, "upper_mark_eV": -0.2}, "Ga 4p": {"electrons_per_atom": 0.9, "centre_eV": null, "lower_mark_eV": null, "upper_mark_eV": -1.8}, "U 6d": {"electrons_per_atom": 2.2, "centre_eV": null, "lower_mark_eV": null, "upper_mark_eV": -1.9}, "U 5f": {"electrons_per_atom": 2.8, "centre_eV": -0.99, "lower_mark_eV": -2.1, "upper_mark_eV": -0.3}, "Br 4p": {"electrons_per_atom": 5.3, "centre_eV": -2.15, "lower_mark_eV": -3.2, "upper_mark_eV": -1.3}}, "shares_within_0.3_eV_of_the_valence_band_top_percent": {"Br 4p": 45, "Ga 4s": 33, "U 5f": 17, "U 6d": 3, "the rest": 2}, "shares_within_0.3_eV_of_the_conduction_band_bottom_percent": {"U 5f": 85, "Br 4p": 13, "the rest": 2}, "shares_of_the_highest_filled_state_percent": {"Br 4p": 43, "U 5f": 31, "Ga 4s": 22, "U 6d": 3, "the rest": 2}, "shares_of_the_lowest_empty_state_percent": {"U 5f": 87, "Br 4p": 11, "the rest": 2}, "other_spins_edge_below_the_valence_band_top_eV": 0.25, "other_spins_edge_above_the_conduction_band_bottom_eV": 0.98, "top_and_bottom_have_opposite_spins": false}, "structure": {"cell": {"a": 7.708, "c": 13.552}, "sites": [["K", "2b", 0, 0, 0], ["Ga", "2c", "1/3", "2/3", 0.25], ["U", "2d", "2/3", "1/3", 0.25], ["Br", "12i", 0.0294, 0.378, 0.6312]], "relaxed_in": "r²SCAN+U (U = 1 eV on uranium)", "starting_structure": "a calculated one from the Alexandria database"}, "ground_state": {"method": "r²SCAN+U", "program": "dft", "energy_above_hull_meV_per_atom": 102, "magnetic_order": "ferromagnetic", "kind_of_order_is_decided_in_this_method": false}, "notes_on_the_results": {"notes": ["Part of Ga 4p lies far down, among the s bands, which pull its lower mark down to −14.3 eV, and can pull its centre too, which comes out at −4.12 eV, so neither is given as a value.", "Part of U 6d lies far down, among the s bands, which pull its lower mark down to −14.4 eV, and can pull its centre too, which comes out at −4.40 eV, so neither is given as a value.", "The highest energy at which K 3p holds most of the states is −12.94 eV, and the next band begins 8.35 eV above that.", "The remaining notes are on the crystal's structure and ground state.", "The magnetic order is undecided, since the lowest states are too close to rank with confidence. The spins lie 7.7 Å or more apart and hardly couple, so they would be paramagnetic at all but the lowest temperatures.", "The electrons with a U may settle in several states, and this is the lowest that a search found in this cell."]}, "run_times": {"this_property": ["r²SCAN+U single point with density of states (18 atoms, 48 k-points, 324-point k-mesh for the density of states, spin-polarised): 2.6 min on 16 vCPUs (Intel Xeon)."]}}